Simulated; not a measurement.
{"formula": "Mg4Pd15Sb", "space_group": "P4/mmm", "property": "Mössbauer parameters", "of": {"nucleus": "121Sb"}, "method": {"name": "r²SCAN", "program": "dft", "known_error": "In our tests its isomer shifts missed 16 measured ones by 0.5 mm/s on average, and its quadrupole couplings missed 83 measured ones of various elements, three of them Sb's, by 10% in the median."}, "notes": ["The parameters are for atoms at rest. Velocities are for the γ ray of 37.13 keV. The coupling is eQVzz, for the ground level's tabulated quadrupole moment Q of −543 mb (Stone, IAEA, INDC(NDS)-0833, 2021).", "The isomer shift is against InSb, from the density at the nucleus by a straight line that is fitted to the measured shifts of 16 sites. In our tests that line put InSb itself at +0.47 mm/s, and not at zero. How well it ranks similar crystals hasn't been tested.", "Spin–orbit coupling is left out, which can move the gradients at and beside Sb. In our tests it moved some heavy elements' by next to nothing, and Bi's in Bi₂Se₃ by over half."], "caution": "Some of these results are doubtful; see the notes after them.", "values": {"sites": {"Sb": {"isomer_shift_mm_per_s": 0.2, "quadrupole_coupling_mm_per_s": -0.61, "Vzz_1e21_V_per_m2": 1.38, "asymmetry": 0, "Vzz_axis": "along c"}}}, "structure": {"cell": {"a": 3.96, "c": 19.64}, "sites": [["Mg", "2g", 0, 0, 0.2034], ["Mg", "2g", 0, 0, 0.4006], ["Pd", "1c", 0.5, 0.5, 0], ["Pd", "2e", 0, 0.5, 0.5], ["Pd", "2h", 0.5, 0.5, 0.2028], ["Pd", "2h", 0.5, 0.5, 0.4015], ["Pd", "4i", 0, 0.5, 0.1025], ["Pd", "4i", 0, 0.5, 0.3024], ["Sb", "1a", 0, 0, 0]], "relaxed_in": "r²SCAN", "starting_structure": "a calculated one from the Alexandria database"}, "ground_state": {"method": "r²SCAN", "program": "dft", "energy_above_hull_meV_per_atom": 11, "magnetic_order": "none"}, "notes_on_the_results": {"notes": ["At Sb, a coarser mesh of k-points changes the quadrupole coupling by 0.07 mm/s.", "By Löwdin's projections, Sb's valence shell holds 1.65 s and 3.10 p electrons, of which the p orbital along the axis of Vzz holds 1.04 electrons, and the two across it 1.03 each on average. These counts move charge from anions to cations, so they compare only between sites with like neighbours, and to about 0.03 electron. In our tests an imbalance of under 0.2 electron followed the gradient poorly. In a few test crystals an s electron was worth about −19 mm/s of shift, and a p electron +1."]}, "run_times": {"this_property": ["r²SCAN single point with electric field gradients, 2 runs (20 atoms): 34 s (676 k-points) and 35 s (324 k-points) on 16 vCPUs (Intel Xeon).", "r²SCAN single point (20 atoms, 864 k-points): 57 s on 16 vCPUs (Intel Xeon).", "Together these used 34 vCPU-minutes."]}}